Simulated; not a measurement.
{"material": "amorphous Ga₂Hf₂O₇ on Si₃Ge", "family": "amorphous insulators on silicon, germanium and other cubic channels", "design": {"channel": "Si3Ge", "host": "Hf", "guest": "Ga", "share": 0.5, "nitrogen": 0}, "what": "one cell of amorphous Ga₂Hf₂O₇", "formula": "Ga20Hf20O70", "method": "Quenched from the melt with the learned potential PET-MAD, which also gave the vibrations, and relaxed with its cell in r²SCAN (our DFT code). The gap with vibrations is from one snapshot, so its difference from the gap at rest is noisy. A gap is at Γ. It passes over one filled level for every 20 anions, and up to as many empty ones that are spread over fewer than ten atoms. The optical permittivity is from r²SCAN in VASP.", "check_against_measurements": {"summary": "This method failed its check, against internal photoemission from one group on 12 channels and photoemission from seven groups on silicon. Between channels, a change in the insulator's conduction edge over the channel's valence edge was 0.68 eV off (root mean square), where 0.5 was allowed and predicting no change gives 0.70. A change of insulator was 0.69 eV off for electrons, against 0.64, and 0.87 for holes, against 0.92. Without silica, both were about twice as far off as predicting no change. Against internal photoemission, the conduction edges of insulators other than silica lay 0.5 eV too low on silicon, on average, and 0.5 eV too high on germanium. Barriers for holes were 0.7 eV too high on average, and Al₂O₃'s and HfO₂'s on silicon 0.9 to 2.3 eV too high. Nine of the alloy channels weren't compared, SiGe among them. The channel's gap, which the barrier for electrons subtracts, is unchecked, as are the density, the permittivity and the bonds.", "properties": {}}, "caveats": ["By our own rule, a cell is partly crystallised if its cations' strongest Bragg peak is over half a perfect crystal's. Glassy ones have 0.15 to 0.4 of it, and some lie between.", "The hybrid's gaps of these glasses can miss those of real films by about 2 eV either way. Silica's is 9.9 eV against a measured 8.9 (Afanas'ev and Stesmans, 2000)."], "quench_ps": 14.4, "partly_crystallised": false, "density_g_cm3": 6.881, "optical_permittivity_zz": 3.653, "gap_ev": {"r2scan": 3.673, "hse06": 4.74, "dielectric_dependent_pbe0": 5.704, "dielectric_dependent_pbe0_with_vibrations": 5.408}, "cations": {"Ga": {"anions_around": 4.4, "median_bond_angstrom": 1.878}, "Hf": {"anions_around": 6.3, "median_bond_angstrom": 2.111}}, "largest_force_left_ev_angstrom": 0.021, "structure_from_learned_potential": {"lattice_angstrom": [[11.433, 0.0, 0.0], [0.0, 11.433, 0.0], [0.0, 0.0, 11.433]], "sites_fractional": [["Hf", 0.5209, 0.291, 0.656], ["O", 0.8275, 0.6867, 0.0924], ["O", 0.7301, 0.756, 0.313], ["Hf", 0.806, 0.6458, 0.4373], ["Ga", 0.4653, 0.5899, 0.2859], ["Hf", 0.0341, 0.0074, 0.1509], ["O", 0.7809, 0.2566, 0.4705], ["Ga", 0.8052, 0.8217, 0.1869], ["Ga", 0.0638, 0.749, 0.2901], ["O", 0.7602, 0.4858, 0.5034], ["Ga", 0.8973, 0.4158, 0.8815], ["O", 0.8795, 0.0987, 0.1596], ["O", 0.2388, 0.5319, 0.0331], ["Ga", 0.1238, 0.509, 0.9088], ["Ga", 0.2339, 0.6021, 0.191], ["Ga", 0.2949, 0.0215, 0.0946], ["O", 0.6748, 0.8798, 0.1114], ["O", 0.9748, 0.6544, 0.3984], ["Ga", 0.1099, 0.594, 0.4861], ["O", 0.0473, 0.3727, 0.8191], ["O", 0.3217, 0.8231, 0.5059], ["O", 0.1862, 0.2126, 0.5229], ["O", 0.6046, 0.4779, 0.6787], ["Hf", 0.2692, 0.0494, 0.8321], ["O", 0.1141, 0.707, 0.5973], ["O", 0.5901, 0.831, 0.767], ["Ga", 0.1332, 0.0811, 0.4383], ["O", 0.3507, 0.1216, 0.9798], ["O", 0.1053, 0.9489, 0.5325], ["O", 0.5025, 0.808, 0.9784], ["O", 0.5702, 0.6407, 0.169], ["O", 0.895, 0.0819, 0.5151], ["O", 0.834, 0.8297, 0.4947], ["O", 0.8458, 0.3499, 0.7013], ["Hf", 0.676, 0.3815, 0.3891], ["Hf", 0.818, 0.191, 0.6368], ["O", 0.5724, 0.0349, 0.8766], ["O", 0.1712, 0.1867, 0.7816], ["O", 0.3474, 0.4913, 0.2359], ["O", 0.4304, 0.346, 0.0296], ["Ga", 0.6734, 0.3279, 0.1356], ["O", 0.531, 0.5394, 0.42], ["O", 0.6589, 0.945, 0.5928], ["O", 0.0194, 0.0902, 0.326], ["Hf", 0.5105, 0.8132, 0.156], ["Hf", 0.662, 0.8922, 0.9305], ["O", 0.1769, 0.096, 0.159], ["O", 0.3545, 0.3321, 0.6118], ["Hf", 0.3237, 0.8812, 0.3463], ["O", 0.2906, 0.0471, 0.4018], ["Ga", 0.4097, 0.3505, 0.194], ["O", 0.6506, 0.7173, 0.5344], ["O", 0.3708, 0.9396, 0.7326], ["Ga", 0.5437, 0.5979, 0.5678], ["O", 0.7953, 0.0146, 0.9404], ["O", 0.1892, 0.639, 0.3516], ["Hf", 0.5318, 0.0176, 0.6942], ["O", 0.4658, 0.1132, 0.5618], ["O", 0.9036, 0.897, 0.6924], ["O", 0.7281, 0.0155, 0.34], ["O", 0.6529, 0.2006, 0.0414], ["O", 0.1225, 0.4576, 0.5671], ["O", 0.126, 0.9326, 0.7837], ["Ga", 0.9787, 0.6675, 0.0279], ["O", 0.5117, 0.853, 0.3418], ["O", 0.7611, 0.5252, 0.297], ["O", 0.9275, 0.1188, 0.7592], ["O", 0.8829, 0.2697, 0.9491], ["O", 0.5634, 0.3843, 0.237], ["Ga", 0.1534, 0.8114, 0.9056], ["Hf", 0.6616, 0.8832, 0.4256], ["Hf", 0.6192, 0.4845, 0.8774], ["Hf", 0.1891, 0.3422, 0.6714], ["O", 0.7963, 0.8109, 0.8541], ["O", 0.1641, 0.8782, 0.2706], ["Ga", 0.3554, 0.4661, 0.9458], ["Hf", 0.8446, 0.1392, 0.3427], ["O", 0.2563, 0.4433, 0.8199], ["Ga", 0.8113, 0.1484, 0.0243], ["O", 0.441, 0.6599, 0.6664], ["Ga", 0.0223, 0.2061, 0.8625], ["O", 0.2661, 0.7485, 0.7995], ["O", 0.9778, 0.5016, 0.9948], ["O", 0.5434, 0.3102, 0.4843], ["Ga", 0.9471, 0.934, 0.5441], ["Hf", 0.3582, 0.2068, 0.4596], ["O", 0.6931, 0.4607, 0.042], ["Ga", 0.7207, 0.5809, 0.1555], ["O", 0.653, 0.1676, 0.6874], ["O", 0.8373, 0.6434, 0.6343], ["O", 0.4031, 0.9513, 0.1816], ["O", 0.0759, 0.6682, 0.8939], ["O", 0.7821, 0.5218, 0.8326], ["O", 0.563, 0.3303, 0.8392], ["O", 0.4257, 0.1662, 0.7735], ["Hf", 0.2121, 0.8324, 0.6364], ["O", 0.3653, 0.2422, 0.2937], ["O", 0.472, 0.5773, 0.8995], ["O", 0.2544, 0.9237, 0.9695], ["Hf", 0.7576, 0.796, 0.6735], ["Hf", 0.4357, 0.7411, 0.8135], ["Ga", 0.7826, 0.4926, 0.6628], ["O", 0.767, 0.2834, 0.2566], ["O", 0.9475, 0.8642, 0.2353], ["O", 0.0877, 0.6679, 0.1504], ["Hf", 0.5032, 0.1903, 0.9337], ["O", 0.0286, 0.0775, 0.9667], ["O", 0.3651, 0.7172, 0.2263], ["O", 0.0107, 0.8556, 0.9978], ["Hf", 0.9407, 0.9533, 0.8566]]}, "structure_after_r2scan": {"lattice_angstrom": [[11.527, 0.168, -0.083], [0.168, 11.27, -0.01], [-0.083, -0.01, 11.305]], "sites_fractional": [["Hf", 0.5176, 0.2944, 0.653], ["O", 0.825, 0.7112, 0.0988], ["O", 0.7261, 0.7518, 0.3142], ["Hf", 0.8101, 0.6383, 0.4348], ["Ga", 0.4744, 0.5732, 0.272], ["Hf", 0.0382, 0.0108, 0.1507], ["O", 0.7644, 0.2439, 0.4656], ["Ga", 0.7961, 0.8523, 0.2081], ["Ga", 0.0617, 0.7577, 0.2911], ["O", 0.7557, 0.4816, 0.5109], ["Ga", 0.8847, 0.4274, 0.9281], ["O", 0.873, 0.0911, 0.1576], ["O", 0.2381, 0.5366, 0.0313], ["Ga", 0.115, 0.5107, 0.9167], ["Ga", 0.2362, 0.6078, 0.1914], ["Ga", 0.2911, 0.029, 0.1029], ["O", 0.666, 0.8932, 0.1169], ["O", 0.9773, 0.6482, 0.3921], ["Ga", 0.112, 0.5984, 0.4834], ["O", 0.0301, 0.3833, 0.8456], ["O", 0.3223, 0.824, 0.5129], ["O", 0.1883, 0.2091, 0.519], ["O", 0.5828, 0.47, 0.6744], ["Hf", 0.2662, 0.0504, 0.8357], ["O", 0.1108, 0.708, 0.6004], ["O", 0.6001, 0.8282, 0.769], ["Ga", 0.1332, 0.0794, 0.4334], ["O", 0.3495, 0.1201, 0.982], ["O", 0.1051, 0.9453, 0.5275], ["O", 0.5077, 0.8081, 0.978], ["O", 0.5746, 0.6403, 0.1634], ["O", 0.8919, 0.0718, 0.5097], ["O", 0.8351, 0.8222, 0.4948], ["O", 0.8901, 0.3299, 0.6607], ["Hf", 0.6694, 0.3811, 0.3903], ["Hf", 0.8167, 0.1803, 0.6305], ["O", 0.576, 0.0343, 0.8811], ["O", 0.1639, 0.1908, 0.7805], ["O", 0.3396, 0.4865, 0.2451], ["O", 0.4216, 0.3463, 0.0264], ["Ga", 0.6704, 0.3425, 0.1297], ["O", 0.5379, 0.5401, 0.4166], ["O", 0.6684, 0.9464, 0.5979], ["O", 0.0162, 0.1013, 0.3242], ["Hf", 0.511, 0.8147, 0.1564], ["Hf", 0.6689, 0.8875, 0.934], ["O", 0.1715, 0.1109, 0.1579], ["O", 0.3504, 0.3286, 0.6037], ["Hf", 0.3188, 0.8652, 0.3461], ["O", 0.288, 0.0397, 0.3971], ["Ga", 0.4034, 0.3463, 0.1903], ["O", 0.6586, 0.7134, 0.539], ["O", 0.3771, 0.9349, 0.745], ["Ga", 0.5461, 0.5995, 0.5655], ["O", 0.7957, 0.0123, 0.9396], ["O", 0.1962, 0.6634, 0.3577], ["Hf", 0.5357, 0.0163, 0.6984], ["O", 0.4649, 0.1, 0.5582], ["O", 0.91, 0.8931, 0.692], ["O", 0.7359, 0.9943, 0.3292], ["O", 0.6452, 0.2055, 0.0452], ["O", 0.1183, 0.4584, 0.5614], ["O", 0.1287, 0.9327, 0.7854], ["Ga", 0.9752, 0.6883, 0.0346], ["O", 0.5077, 0.8498, 0.3493], ["O", 0.7639, 0.521, 0.2942], ["O", 0.9252, 0.1154, 0.7627], ["O", 0.8694, 0.2693, 0.9525], ["O", 0.5555, 0.3996, 0.2294], ["Ga", 0.1577, 0.8086, 0.9109], ["Hf", 0.6568, 0.8779, 0.4323], ["Hf", 0.6163, 0.4849, 0.8548], ["Hf", 0.1902, 0.3389, 0.6642], ["O", 0.8065, 0.8042, 0.8569], ["O", 0.1608, 0.8882, 0.2594], ["Ga", 0.3518, 0.4716, 0.9372], ["Hf", 0.8395, 0.1331, 0.3377], ["O", 0.2473, 0.4411, 0.816], ["Ga", 0.7992, 0.1478, 0.0259], ["O", 0.4474, 0.6714, 0.6638], ["Ga", 0.0142, 0.214, 0.8629], ["O", 0.2673, 0.7424, 0.8044], ["O", 0.9717, 0.5189, 0.0218], ["O", 0.536, 0.3048, 0.4778], ["Ga", 0.9504, 0.9228, 0.5397], ["Hf", 0.3602, 0.1973, 0.4534], ["O", 0.7078, 0.4691, 0.0315], ["Ga", 0.7307, 0.5944, 0.1543], ["O", 0.6509, 0.1715, 0.6864], ["O", 0.8591, 0.6373, 0.6301], ["O", 0.3967, 0.9474, 0.1867], ["O", 0.0696, 0.6721, 0.8957], ["O", 0.7856, 0.498, 0.8138], ["O", 0.5613, 0.329, 0.8432], ["O", 0.4243, 0.167, 0.7725], ["Hf", 0.2113, 0.8294, 0.6397], ["O", 0.3779, 0.2262, 0.2837], ["O", 0.4705, 0.5768, 0.8957], ["O", 0.2521, 0.9253, 0.9754], ["Hf", 0.7691, 0.7896, 0.6768], ["Hf", 0.4371, 0.7511, 0.8133], ["Ga", 0.8369, 0.4798, 0.6556], ["O", 0.7565, 0.2817, 0.2534], ["O", 0.9455, 0.8736, 0.2472], ["O", 0.0905, 0.674, 0.1536], ["Hf", 0.4985, 0.1905, 0.936], ["O", 0.0293, 0.0818, 0.9662], ["O", 0.3689, 0.7121, 0.22], ["O", 0.015, 0.8613, 0.0065], ["Hf", 0.944, 0.9553, 0.8569]]}, "run_times": ["r²SCAN and HSE06 on the channel's crystal in our DFT code (8 atoms): 120 s on 16 vCPUs (Intel Xeon).", "melt, quench and vibrations of the glass with PET-MAD, 6 runs (110 atoms): 1,076 to 1,685 s each on 4 vCPUs (Intel Xeon).", "r²SCAN relaxation of the glass in our DFT code, 6 runs (110 atoms): 216 to 539 s each on 16 vCPUs (AMD EPYC).", "levels of the glass in our DFT code, once with HSE06 and twice with dielectric-dependent PBE0, 6 runs (110 atoms): 463 to 854 s each on 16 vCPUs (AMD EPYC, Intel Xeon).", "melt and quench of the insulator on the channel with PET-MAD, 10 runs (225 atoms): 905 to 1,624 s each on 16 vCPUs (AMD EPYC, Intel Xeon).", "r²SCAN relaxation of the stack in our DFT code, 10 runs (225 atoms): 192 to 429 s each on 16 vCPUs (AMD EPYC, Intel Xeon)."]}